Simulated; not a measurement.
{"formula": "AgAu6Zn6", "space_group": "P6/mmm", "property": "orbital make-up of the electronic states", "method": {"name": "r²SCAN, with Löwdin's projections of the states", "program": "our DFT code", "known_error": "In our tests on 61 crystals, our DFT code and VASP agreed within 0.05 eV on a centre and 1 point on a share nine times in ten, but another choice of orbitals often changes a share by 10 to 60% of itself, and typically moves a centre by 0.1 eV, or by 0.3 for an early metal's d and 0.7 for a metal's p."}, "notes": ["Our DFT code projects the states on free atoms' orbitals, made orthogonal by Löwdin's method, and our own script averages over energy, so counts and shares are approximate.", "A shell's centre is the mean energy of the middle 80% of its filled states, over all its element's atoms, and its marks are the means around their 10% and 90% points. Its count includes its share of the bonds, so a formally empty shell has one too.", "In our tests against measurement (in arXiv:1505.05245 and arXiv:2007.11150), r²SCAN put the d states of Zn and Cd 1.6 to 3.2 eV too high.", "Energies are from the Fermi level, and states are counted down to −12 eV, or −17 for Zn 3d. A shell may have gaps between its marks, so its centre is a mean and needn't be a level. Weight in a distant band can pull a mark far out, and the centre too.", "Densities of states are of both spins, and are converged to about 5%, except beside narrow peaks and in dips. Those at the Fermi level are averaged over about 0.1 eV, so beside a steep edge they take in its tail.", "These states are calculated without spin–orbit coupling, which would split Au 5d."], "caution": "Some of these results are doubtful; see the notes after them.", "values": {"filled_shells": {"Ag 4d": {"electrons_per_atom": 9.9, "centre_eV": -4.39, "lower_mark_eV": -5.8, "upper_mark_eV": -3.3}, "Au 5d": {"electrons_per_atom": 9.8, "centre_eV": -4.76, "lower_mark_eV": -6.6, "upper_mark_eV": -3.3}, "Zn 3d": {"electrons_per_atom": 10.0, "centre_eV": -7.89, "lower_mark_eV": -8.4, "upper_mark_eV": -6.9}}, "states_at_the_fermi_level_per_eV_per_atom": 0.27, "mean_states_per_eV_per_atom_in_ranges_from_the_fermi_level": {"−1.5 to 0 eV": 0.26, "−0.3 to 0 eV": 0.27, "0 to 0.3 eV": 0.27, "0 to 1.5 eV": 0.23}, "shares_at_the_fermi_level_percent": {"Au 5d": 10, "Ag 4d": 1, "Zn 3d": 1, "the rest": 87}, "states_at_the_fermi_level_per_eV_per_atom_of_its_element": {"Ag 4d": 0.047, "Au 5d": 0.06, "Zn 3d": 0.007}}, "structure": {"cell": {"a": 5.234, "c": 8.884}, "sites": [["Ag", "1a", 0, 0, 0], ["Au", "2c", "1/3", "2/3", 0], ["Au", "2d", "1/3", "2/3", 0.5], ["Au", "2e", 0, 0, 0.337], ["Zn", "6i", 0.5, 0, 0.2475]], "relaxed_in": "r²SCAN", "starting_structure": "a calculated one from the Alexandria database"}, "ground_state": {"method": "r²SCAN", "program": "our DFT code", "energy_above_hull_meV_per_atom": 62, "magnetic_order": "none"}, "notes_on_the_results": {"notes": ["Within 1.5 eV of the Fermi level the density of states, per eV and atom and averaged over about 0.1 eV, is highest (0.34) at −0.65 eV. Within 1.5 eV of the Fermi level it is lowest (0.16) at +1.05 eV.", "The rest of the states lies in shells that aren't named, such as most elements' outer s, or in no orbital, as between the atoms. At the Fermi level it is so large that the named shells are a poor description. Most metals' empty p shells aren't projected on, so their neighbours' counts and shares take in part of that weight."]}, "run_times": {"this_property": ["Our DFT code, r²SCAN single point with density of states (13 atoms, 256 k-points, 1,800-point k-mesh for the density of states): 31 s on 16 vCPUs (Intel Xeon)."]}}